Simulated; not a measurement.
{"formula": "Gd3ReO7", "space_group": "Cmcm", "property": "band gap and magnetic moments under pressure", "method": {"name": "r²SCAN, from cells of slightly less and more volume with the shape and atoms relaxed, at 0 K", "program": "dft", "known_error": "In our tests of r²SCAN on nine mostly stiff crystals without moments, the gap's dE/d ln V was on average 1.0 eV from the measured one and its dE/dP 7 meV per GPa, though a soft crystal's error per GPa can be many times that, and those tests say nothing of a magnet's slopes."}, "notes": ["The slopes leave out spin–orbit coupling, which can change them.", "The remaining notes are on the crystal's structure and ground state.", "The magnetic orders were compared without spin–orbit coupling, which is strong on Re, and can change which is lowest.", "r²SCAN can choose the wrong magnetic order, or give one to a crystal that really has none."], "caution": "Some of these results are doubtful; see the notes after them.", "structure": {"cell": {"a": 10.603, "b": 7.307, "c": 7.51}, "sites": [["Gd", "4a", 0, 0, 0], ["Gd", "8g", 0.2237, 0.2976, 0.25], ["Re", "4b", 0, 0.5, 0], ["O", "4c", 0, 0.4163, 0.25], ["O", "8g", 0.1318, 0.0223, 0.25], ["O", "16h", 0.1276, 0.3118, 0.5376]], "relaxed_in": "r²SCAN", "starting_structure": "a measured one from the Crystallography Open Database"}, "values": {"gap_slope_with_pressure_meV_per_GPa": 1.8, "gap_slope_with_log_volume_eV": -0.27, "least_direct_gap_slope_with_log_volume_eV": -0.37, "log_moment_slope_with_log_volume": 0.03, "hydrostatic_bulk_modulus_GPa": 149}, "ground_state": {"method": "r²SCAN", "program": "dft", "energy_above_hull_meV_per_atom": 30, "band_gap_eV": 0.42, "band_gap_with_spin_orbit_eV": 0.33, "magnetic_order": "antiferromagnetic", "kind_of_order_is_decided_in_this_method": false}, "notes_on_the_results": {"notes": ["With 2% less and more volume (steps of 0.02 in ln V), and the shape and atoms relaxed, in the same magnetic order, the pressure changes by +3.09 and −2.89 GPa, which is a bulk modulus of 149 GPa. Each 1% of volume changes a by 0.19%, b by 0.51% and c by 0.30%.", "The r²SCAN gap changes by +5 meV when squeezed and by −6 meV when stretched, so dE/d ln V is −0.27 eV and dE/dP is 1.8 meV per GPa.", "The least direct gap changes by +7 meV when squeezed and by −8 meV when stretched, so its dE/d ln V is −0.37 eV and its dE/dP is 2.4 meV per GPa.", "The integral of the spin density's size, which is 2.07 μB per atom, changes by −0.07% when squeezed and by +0.06% when stretched, so d ln m/d ln V is 0.03.", "Its elastic constants didn't settle whether the structure is mechanically stable, and these results are for it with its symmetry kept.", "A slope of under 1 eV in the volume is within the method's error, so even its sign is unsure.", "The remaining notes are on the crystal's structure and ground state.", "The magnetic order is undecided, since the lowest states are too close to rank with confidence.", "The gap depends on the order: in r²SCAN and on the same k-points, another state, with a net moment of 7.0 μB per formula unit, has a gap that is 0.06 eV narrower.", "Without a U, the gap in r²SCAN of a compound with moments on an open d shell can be several times too narrow."]}, "run_times": {"this_property": ["r²SCAN relaxation in a fixed cell, 6 runs (22 atoms, 128 k-points, spin-polarised): from 47 s (1 step) to 2.1 min (4 steps) on 16 vCPUs (AMD EPYC), summing to 9.4 min.", "r²SCAN single point with band energies, 3 runs (22 atoms, 128 k-points, bands at 43 k-points, spin-polarised): 50 to 56 s each on 16 vCPUs (AMD EPYC), summing to 2.6 min.", "Together these used 3.2 vCPU-hours."]}}